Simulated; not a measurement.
{"formula": "CsK2Au3P2", "space_group": "R-3m", "property": "orbital make-up of the electronic states", "method": {"name": "r²SCAN+rVV10, with Löwdin's projections of the states", "program": "our DFT code", "known_error": "In our tests on 61 crystals, our DFT code and VASP agreed within 0.05 eV on a centre and 1 point on a share nine times in ten, but another choice of orbitals often changes a share by 10 to 60% of itself, and typically moves a centre by 0.1 eV, or by 0.3 for an early metal's d and 0.7 for a metal's p."}, "notes": ["Our DFT code projects the states on free atoms' orbitals, made orthogonal by Löwdin's method, and our own script averages over energy, so counts and shares are approximate.", "A shell's centre is the mean energy of the middle 80% of its filled states, over all its element's atoms, and its marks are the means around their 10% and 90% points. Its count includes its share of the bonds, so a formally empty shell has one too.", "Energies are from the valence-band top, and states are counted down to −12 eV, or −17 for Cs 5p, K 3p and P 3p. A shell may have gaps between its marks, so its centre is a mean and needn't be a level. Weight in a distant band can pull a mark far out, and the centre too.", "The shares of the highest filled and the lowest empty state are means over any states that are degenerate with them. Those within 0.3 eV can differ, since a flatter band nearby can outweigh that state.", "The empty d shell of Cs isn't projected on, so the other atoms' shares take in part of that weight.", "These states are calculated without spin–orbit coupling, which would split Au 5d and Cs 5p.", "The remaining notes are on the crystal's structure and ground state.", "The gap in r²SCAN+rVV10 is typically 20 to 30% too narrow, by our tests.", "With spin–orbit coupling a gap in r²SCAN+rVV10 is usually too narrow, so it needn't be nearer the real one than the gap without."], "caution": "Some of these results are doubtful; see the notes after them.", "values": {"filled_shells": {"Cs 5p": {"electrons_per_atom": 6.0, "centre_eV": -9.25, "lower_mark_eV": -9.3, "upper_mark_eV": -9.1}, "K 3p": {"electrons_per_atom": 6.0, "centre_eV": -14.53, "lower_mark_eV": -14.7, "upper_mark_eV": -14.4}, "Au 5d": {"electrons_per_atom": 9.7, "centre_eV": -3.8, "lower_mark_eV": -5.3, "upper_mark_eV": -2.3}, "P 3p": {"electrons_per_atom": 4.3, "centre_eV": -2.12, "lower_mark_eV": -5.4, "upper_mark_eV": -0.3}}, "shares_within_0.3_eV_of_the_valence_band_top_percent": {"P 3p": 59, "Au 5d": 26, "the rest": 16}, "shares_within_0.3_eV_of_the_conduction_band_bottom_percent": {"P 3p": 7, "Au 5d": 2, "the rest": 91}, "shares_of_the_highest_filled_state_percent": {"Au 5d": 42, "P 3p": 27, "the rest": 31}, "shares_of_the_lowest_empty_state_percent": {"P 3p": 12, "the rest": 88}}, "structure": {"cell": {"a": 6.13, "c": 20.006}, "sites": [["Cs", "3a", 0, 0, 0], ["K", "6c", 0, 0, 0.4127], ["Au", "9d", 0.5, 0, 0.5], ["P", "6c", 0, 0, 0.2481]], "relaxed_in": "r²SCAN+rVV10", "starting_structure": "a calculated one from the Open Quantum Materials Database"}, "ground_state": {"method": "r²SCAN+rVV10", "program": "our DFT code", "energy_above_hull_meV_per_atom": 0, "magnetic_order": "none"}, "notes_on_the_results": {"notes": ["The highest energy at which Cs 5p holds most of the states is −9.06 eV, and the next band begins 3.15 eV above that. The highest energy at which K 3p holds most of the states is −14.36 eV, and the next band begins 2.90 eV above that.", "The rest of the states lies in shells that aren't named, such as most elements' outer s, or in no orbital, as between the atoms. At the conduction-band bottom it is so large that the named shells are a poor description. Most metals' empty p shells aren't projected on, so their neighbours' counts and shares take in part of that weight."]}, "run_times": {"this_property": ["Our DFT code, r²SCAN+rVV10 single point with density of states (8 atoms, 5×5×5 k-mesh, 11×11×11 k-mesh for the density of states): 20 s on 16 vCPUs (Intel Xeon)."]}}